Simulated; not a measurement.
{"series": "Permittivity and gap: rock-salt BaO with n times 1 Ca for Ba, with its cations in a quasi-random order, stress-free", "what_changes": "the share", "about": "These values are gathered from the members' own records, and the series may have further members that aren't given here. A pair of members is compared in the methods that have both. The methods disagree on it if two put it in opposite orders, each by more than any stated margin, and it's otherwise too close to tell if one is within that margin. Signs are counted likewise. A percentage is null where the mean size is within the margin. Agreement between methods doesn't show that they're right.", "quantities": [{"quantity": "1000 over the mean static permittivity"}, {"quantity": "the permittivity between fields of ±1 MV/cm along the most polarisable axis", "methods_and_checks": [{"for": ["n = 0"], "about": "DFT in VASP at 0 K, in small ordered cells, from structures that the learned potential PET-MAD proposed. Each functional has its own relaxations. For such cells it has no check against measurements."}, {"for": ["n = 1 in 16 formula units, Ba₁₅CaO₁₆", "n = 2 in 16 formula units, Ba₁₄Ca₂O₁₆", "n = 4 in 16 formula units, Ba₁₂Ca₄O₁₆"], "about": "DFT in VASP at 0 K, in small ordered cells, from structures that the learned potential PET-MAD proposed. Each functional has its own relaxations. For such cells it has no check against measurements. A doped cell is one arrangement in one shape of cell, either of which can decide the sign of a change."}], "members": [{"member": "n = 0", "note": "Its own record lists a doubt.", "PBEsol": 88.2, "LDA": 82.2}, {"member": "n = 1 in 16 formula units, Ba₁₅CaO₁₆", "note": "The field switches it in every functional. Its own record lists a doubt.", "PBEsol": 114.0, "LDA": 110.0}, {"member": "n = 2 in 16 formula units, Ba₁₄Ca₂O₁₆", "note": "The field switches it in PBEsol. Its own record lists a doubt.", "PBEsol": 106.0, "LDA": 103.0}, {"member": "n = 4 in 16 formula units, Ba₁₂Ca₄O₁₆", "note": "Its own record lists a doubt.", "PBEsol": 52.8, "LDA": 47.3}], "agreement": {"margin": 2.8, "all methods": {"on_each_member's_sign": {"agree": 4, "disagree": 0}, "on_each_pair's_order": {"agree": 4, "disagree": 2}}}}, {"quantity": "the gap, in eV", "methods_and_checks": [{"for": ["n = 0"], "about": "DFT in VASP at 0 K, in small ordered cells, from structures that the learned potential PET-MAD proposed. Each functional has its own relaxations, but for the hybrids and any G₀W₀, which are on the r²SCAN+rVV10 structures. Of the checks against measurements that bear on such cells, HSE06 passed 1 and missed none, as the members' records say."}, {"for": ["n = 1 in 16 formula units, Ba₁₅CaO₁₆", "n = 2 in 16 formula units, Ba₁₄Ca₂O₁₆", "n = 4 in 16 formula units, Ba₁₂Ca₄O₁₆"], "about": "DFT in VASP at 0 K, in small ordered cells, from structures that the learned potential PET-MAD proposed. Each functional has its own relaxations, but for the hybrids and any G₀W₀, which are on the r²SCAN+rVV10 structures. Of the checks against measurements that bear on such cells, HSE06 passed 1 and missed none, as the members' records say. A doped cell is one arrangement in one shape of cell, either of which can decide the sign of a change."}], "members": [{"member": "n = 0", "note": "Its own record lists a doubt.", "PBEsol": 1.84, "LDA": 1.67, "HSE06": 3.31, "dielectric-dependent hybrid": 3.9, "G₀W₀": 3.67}, {"member": "n = 1 in 16 formula units, Ba₁₅CaO₁₆", "note": "Its own record lists a doubt.", "PBEsol": 1.94, "LDA": 1.77, "HSE06": 3.36, "dielectric-dependent hybrid": 3.94}, {"member": "n = 2 in 16 formula units, Ba₁₄Ca₂O₁₆", "note": "Its own record lists a doubt.", "PBEsol": 1.98, "LDA": 1.83, "HSE06": 3.34, "dielectric-dependent hybrid": 3.93}, {"member": "n = 4 in 16 formula units, Ba₁₂Ca₄O₁₆", "note": "Its own record lists a doubt.", "PBEsol": 2.21, "LDA": 2.1, "HSE06": 3.56, "dielectric-dependent hybrid": 4.15}], "agreement": {"margin": 0.02, "all methods": {"on_each_member's_sign": {"agree": 4, "disagree": 0}, "on_each_pair's_order": {"agree": 4, "disagree": 0, "too_close_to_tell": 2}}}}]}